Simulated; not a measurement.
{"formula": "SiO2", "space_group": "P4_12_12", "property": "refractive index and optical absorption", "method": {"name": "r²SCAN by independent particles, moved to HSE06's gap, without excitons, local fields, phonons or spin–orbit coupling", "program": "dft", "known_error": "In our tests on 54 crystals with direct gaps over 1.2 eV, it missed the refractive index measured below the gap by 3% on average, while Abbe numbers were about a quarter too high, and absorption near the edge was often only half the measured."}, "notes": ["The onsets share the error of HSE06's gap. In our tests on 19 crystals other than halides to which it gave over 6 eV, HSE06 missed the measured gap, mostly an edge of absorption, by 0.65 eV on average, and was usually too narrow.", "The remaining notes are on the crystal's structure and ground state.", "A real form can lie above another if it is made at high pressure or temperature. DFT can also misrank two forms, as r²SCAN puts rutile above anatase, and hcp Co above bcc.", "The gap in r²SCAN is typically 20 to 30% too narrow, by our tests."], "caution": "The crystal's structure or ground state is in some doubt; see the notes after the results.", "structure": {"cell": {"a": 4.983, "c": 6.922}, "sites": [["Si", "4a", 0.198, 0.198, 0], ["O", "8b", 0.1084, 0.7617, 0.431]], "relaxed_in": "r²SCAN", "starting_structure": "a calculated one from the Materials Project"}, "values": {"refractive_index_at_long_wavelengths": 1.47, "electronic_permittivity": 2.16, "refractive_index_at_589_nm": 1.48, "refractive_index_at_589_nm_by_polarisation": {"across c": 1.47, "along c": 1.48}, "birefringence_at_long_wavelengths": 0.006, "birefringence_at_589_nm": 0.006, "abbe_number": 91, "onset_of_direct_absorption_at_1_per_μm_eV": 9.15, "onset_above_band_gap_eV": 1.64, "onset_of_direct_absorption_at_10_per_μm_eV": 9.55, "direct_absorption_at_589_nm_per_μm": 0, "efficiency_of_an_ideal_solar_cell_0.5_μm_thick_by_direct_absorption_percent": 0.0}, "measured": ["The measured electronic permittivity is 2.2, along c (quoted by Donadio et al., arXiv:cond-mat/0308077, 2003).", "The measured electronic permittivity is 2.21, in the basal plane (quoted by Donadio et al., arXiv:cond-mat/0308077, 2003).", "The measured refractive index is 1.484, for light polarised along c (Swanson and Tatge, 1953).", "The measured refractive index is 1.486, for light polarised in the basal plane (Swanson and Tatge, 1953).", "An index that is measured with visible or near-infrared light lies above its long-wavelength limit, and the more so the nearer the light is to the gap.", "Measured: electronic permittivity 2.211 (in the basal plane).", "Measured: electronic permittivity 2.202 (along c).", "Measured: refractive index 1.49 (cristobalite, at 589 nm, single listed index).", "Measured: refractive index 1.486 (powder, at 589 nm, in the basal plane, grain immersion in white light).", "Measured: refractive index 1.484 (powder, at 589 nm, along c, grain immersion in white light).", "Measured: refractive index 1.487 (low-cristobalite, at 589 nm, 298 K, synthetic, mean index, white light, immersion).", "Measured: refractive index 1.487 (low-temperature cristobalite (tetragonal), at 589 nm, in the basal plane).", "Measured: refractive index 1.484 (low-temperature cristobalite (tetragonal), at 589 nm, along c).", "Measured: refractive index 1.487 (at 589 nm, in the basal plane).", "Measured: size of the birefringence 0.003 (α-cristobalite, at 589 nm, approximate value).", "Measured: size of the birefringence 0.003 (α-cristobalite, single crystal, average value for the natural mineral)."], "ground_state": {"method": "r²SCAN", "program": "dft", "energy_above_hull_meV_per_atom": 7, "magnetic_order": "none"}, "notes_on_the_results": {"notes": ["Every transition is moved up by 1.16 eV, which makes the least direct gap 7.51 eV, as in HSE06. That is also its band gap.", "The transition across r²SCAN's least direct gap, at Γ, is forbidden or nearly so: its Kane energy 2|p|²/m is under 0.01 eV. The first transition at that point whose mean Kane energy is 1 eV or more lies 1.78 eV higher.", "Direct absorption that is under 1 per μm, but can still matter in a thick piece, begins at the least direct gap of 7.51 eV.", "Some polarisation reaches 1 per μm at 9.08 eV, and at 9.20 eV all of them do, a spread of 0.13 eV. By axis, it is first reached at 9.20 eV across c and 9.08 eV along c.", "Up to 15 eV, the mean ε₂, smoothed, has peaks of 3.0 at 12.5 eV and 2.5 at 13.7 eV.", "The remaining notes are on the crystal's structure and ground state.", "The crystal's relaxation began in space group P2_12_12_1 with 24 atoms in the primitive cell, and ended within 0.03 Å of the higher symmetry of space group P4_12_12.", "The crystal lies 7 meV per atom above another structure of this formula, a measured one (COD 9005017) in space group P3_221."]}, "run_times": {"this_property": ["HSE06 single point (12 atoms, 32 k-points): 11 s on 16 vCPUs (Intel Xeon).", "r²SCAN single point with independent-particle optics, 2 runs (12 atoms, 96 k-points): 12 s (1 k-point for the optics, 26 empty bands) and 83 s (40 empty bands) on 4 vCPUs.", "Together these used 9.3 vCPU-minutes."]}}